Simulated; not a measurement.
{"formula": "Zr2Ti", "space_group": "Cmcm", "property": "relaxed structure and formation energy", "method": {"name": "r²SCAN", "program": "dft", "known_error": "On alloys and other crystals with few anions or none in our tests, it missed measured formation enthalpies by 0.05 eV per atom and volumes by 1.5% on average. Its competing phases and elements may have used any of our builds. Put on one zero, their energies agreed within 0.13 meV per atom in nine of ten, but about one magnetic run in fifty ended in another state."}, "notes": ["A learned potential took the relaxation's first steps, and DFT finished it. No distortion of lower symmetry was looked for, except any that an order of spins or orbitals brings, so the crystal may be unstable against one.", "The hull is built from a list of measured and predicted phases of these elements, in the same method. Most of those were relaxed by a learned potential and then loosely by DFT, which in a few left the potential's cell as it was.", "In our tests the cohesive energies of 22 transition metals missed by 0.4 eV per atom on average, and a compound carries its elements' errors in proportion.", "The states at the Fermi level are averaged over about 0.1 eV.", "A label such as Zr1 counts that element's sites, in the structure's order.", "The formation energy is relative to ω-Zr (lower in r²SCAN than its usual form) and ω-Ti (lower in r²SCAN than its usual form)."], "caution": "Some of these results are doubtful; see the notes after them.", "values": {"formation_energy_eV_per_atom": 0.048, "energy_above_hull_meV_per_atom": 48, "cohesive_energy_eV_per_atom": 5.31, "band_gap_eV": 0.0, "states_at_fermi_level_per_eV_per_atom": 0.91, "unenhanced_sommerfeld_coefficient_mJ_per_K2_per_mol_of_atoms": 2.14, "density_g_per_cm3": 5.93, "volume_Å3_per_atom": 21.48, "magnetic_order": "antiferromagnetic", "kind_of_order_is_decided_in_this_method": false, "net_moment_μB_per_formula_unit": 0.0, "dimensions_of_bonding": 3, "is_polar": false, "nearest_neighbours_Å": {"Zr–Ti": 2.99, "Zr–Zr": 3.11}, "neighbours": {"Zr1": "6 Ti (2 at 2.99 and 4 at 3.05 Å) and 6 Zr (2 at 3.15, 2 at 3.18 and 2 at 3.31 Å) [anticuboctahedron]", "Zr2": "10 Zr at 3.11 to 3.31 Å and 2 Ti at 3.15 Å [anticuboctahedron]", "Ti": "8 Zr (2 at 2.99, 4 at 3.05 and 2 at 3.15 Å) and 4 Ti (2 at 3.04 and 2 at 3.18 Å) [anticuboctahedron]"}, "lowest_mixture_of_other_formulas": [{"formula": "Zr", "share_of_atoms": 0.667}, {"formula": "Ti", "share_of_atoms": 0.333}], "energy_above_that_mixture_meV_per_atom": 48}, "structure": {"cell": {"a": 3.18, "b": 16.305, "c": 4.972}, "sites": [["Zr", "4c", 0, 0.1018, 0.25], ["Zr", "4c", 0, 0.7798, 0.25], ["Ti", "4c", 0, 0.4464, 0.25]], "relaxed_in": "r²SCAN", "before_relaxation": {"source": "a calculated one from the Open Quantum Materials Database", "space_group": "Cmcm", "cell": {"a": 3.159, "b": 16.245, "c": 4.975}, "sites": [["Zr", "4c", 0, 0.1017, 0.25], ["Zr", "4c", 0, 0.7803, 0.25], ["Ti", "4c", 0, 0.4467, 0.25]]}}, "notes_on_the_results": {"notes": ["Another structure of this formula, one from OQMD in space group Cmcm too, lies 5 meV per atom below the crystal, which counts as a tie, and has nearly the same volume.", "The magnetic order is undecided, since the lowest states are too close to rank with confidence. Only some starts reach its moments, and DFT often gives such a metal moments that the real one lacks, so this one's may not be real."]}, "run_times": {"relaxation_and_ground_state": ["The learned potential PET-MAD, first guess at the structure, which DFT may not use (6 atoms): 10 s on 4 vCPUs (AMD EPYC).", "r²SCAN single point, 17 runs: from 10 s (6 atoms, 80 k-points, spin-polarised) to 37 s (12 atoms, 144 k-points, spin-polarised, light settings) on 4 vCPUs, summing to 5.1 min.", "r²SCAN single point, 5 runs (12 atoms, spin-polarised): from 13 s (144 k-points, light settings) to 29 s (400 k-points) on 16 vCPUs, summing to 88 s.", "r²SCAN relaxation, 2 runs (6 atoms, 336 k-points): 17 s (5 steps) and 20 s (4 steps) on 4 vCPUs (Intel Xeon).", "r²SCAN relaxation (12 atoms, 400 k-points, spin-polarised, 5 steps): 42 s on 16 vCPUs (AMD EPYC).", "r²SCAN single point with band energies (12 atoms, 400 k-points, bands at 261 k-points, spin-polarised): 45 s on 16 vCPUs (AMD EPYC).", "Together these used 70 vCPU-minutes."]}}